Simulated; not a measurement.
{"title": "H• breaking the Si–N back bond of (*NH)₂(*O)SiF, from the Si side, on α-cristobalite SiO₂(101) with 4.9 single silanols per nm²", "sort": "a radical's attack on a back bond", "process": "chemical etching, by neutral molecules or atoms in a vacuum, with no ions, light or solvent", "equation": "(*NH)₂(*O)SiF + H(g) → (*NH)(*O)SiHF + *NH•", "notation": "A star marks an atom that is bound to the rest of the solid, a dot a dangling bond, and (g) one molecule or atom in the gas.", "surface": "α-cristobalite SiO₂(101) with 4.9 single silanols per nm². NH took the place of two of the O atoms that bind the reacting atom to the solid. On the reacting Si atom, F took the place of OH.", "molecules": ["H, hydrogen atom"], "series": [{"series": "A radical breaks one of a surface atom's bonds (the etchant: H; the surface: α-cristobalite SiO₂(101) with 4.9 single silanols per nm²; the site: 1; the atom's end groups: F; the atom's bonds to the solid: 3; the atom that the radical attacks: the reacting one; the atom's replaced neighbours: 2 NH; the kind of bond: one to the solid)", "what_changes": "the bond", "here": "to *NH (a back bond)"}, {"series": "A radical breaks one of a surface atom's bonds (the etchant: H; the surface: α-cristobalite SiO₂(101) with 4.9 single silanols per nm²; the site: 1; the bond: to *NH (a back bond); the atom's end groups: F; the atom's bonds to the solid: 3; the atom's replaced neighbours: 2 NH)", "what_changes": "the atom that the radical attacks", "here": "the reacting one"}, {"series": "A radical breaks one of a surface atom's bonds (the etchant: H; the surface: α-cristobalite SiO₂(101) with 4.9 single silanols per nm²; the site: 1; the atom's end groups: F; the atom's bonds to the solid: 3; the atom that the radical attacks: the reacting one; the kind of bond: one to the solid)", "what_changes": "the atom's replaced neighbours, and where an atom has unlike bonds the one that breaks", "here": "2 NH, bond to *NH (a back bond)"}], "method": {"slab": "The slab was cut from the bulk crystal, with two sheets of tetrahedra. Its lowest layers are held at the bulk's places, and their cut bonds are capped with H. Its top was annealed with the learned potential PET-MAD-S 1.6, and r²SCAN+rVV10 then chose among several forms. For this record DFT relaxed all but the 40 held atoms of the slab's 113 (Si₃₂N₂H₁₇O₆₁F), in a periodic cell of 12.86 by 12.86 Å at 99° (1.63 nm²) that is 22.5 Å high.", "dft": "Plane-wave PAW DFT, with a cutoff of 570 eV (around which the plane waves fade out), the Γ point alone, Gaussian smearing of 0.01 eV and a dipole correction. Each gas is one molecule in a box, at the same cutoff. Structures were converged on r²SCAN+rVV10's own forces, to 0.03 eV/Å unless a doubt says otherwise, by our optimiser, in which a learned potential only chooses the next point. Each energy is then a single point with a search for lower electronic states, magnetic ones included. The values in HSE06-D3(BJ), rev-vdW-DF2, RPBE and ωB97M-V are such single points on r²SCAN+rVV10's structures, and not those methods' own minima or saddles. RPBE has no dispersion term, so can put a state that dispersion binds, as it does a large adsorbed molecule, far too high.", "search": "Paths were searched with the potential PET-MAD (PET-MAD-S 1.6, learned from r²SCAN without spin), with D3(BJ) added. From 2 choices of reacting atoms it relaxed 128 poses with the bonds half made, tried to climb from 1 of them to saddles, and drove the bonds from 42 other starts, and found 0 paths. 2 of the lowest paths were then tried in DFT. The record gives one that runs downhill from the gas if there is one, and otherwise the lowest, preferring those without side reactions. Each saddle has a negative curvature in DFT, and was followed down on both sides. A lower path, or another reaction altogether, may exist. Any barrier between the gas and the path's start wasn't searched for in DFT. Beside those counts, a second search from 20 new starts, with another learned potential, offered DFT two further paths. The path that is given came from it. Paths that begin after some other reaction were refused. The lowest product was also sought by a second search, from new starts. Products with no other broken bond were also sought from every side of the bond. In a further try DFT led the etchant to the bond along 3 open lines, which PET-MAD had helped to choose. On a line, one of the etchant's atoms was held near points 0.2 Å apart while the rest relaxed roughly, and was then let go. Saddles were sought freely from the humps of any line that ended as asked. Of 3 starts, none gave the step's new bonds with no other change, and none took the etchant to another atom or bond.", "clusters": "A value “on a cluster” is the slab's in ωB97M-V, plus the named method's less ωB97M-V's on H8FN2OSi2, which is cut from each structure around the reacting atoms, with H on its 5 cut bonds. A gas is its own cluster. Those runs are the DFT code's, all-electron and scalar-relativistic, with the functionals in x2c-TZVPPall with added diffuse functions, and with no counterpoise correction. CCSD(T) is on restricted Hartree–Fock orbitals, with a frozen core and frozen natural orbitals, in x2c-TZVPPall, and MP2 adds the step to x2c-QZVPPall with diffuse functions, without extrapolating. Whatever the cluster leaves out, such as most of a molecule's binding by dispersion, stays the hybrid's. As a test of the cut, the change from r²SCAN+rVV10 to ωB97M-V in the barrier differs by 0.05 eV between cluster and slab, or 4% of that value.", "zero_point_terms": "They are harmonic, from the vibrations of 9 atoms at and around the reacting bonds, with all the others held.", "warnings": "The optimiser's points go through the program's interface for dynamics, which can warn of a trajectory's energy whenever the search jumps to an unrelated structure. A real change of electronic state at a given structure shows against its single point, and is then listed as a doubt."}, "known_errors": ["For five abstractions of H from silanes and germane by H or Br atoms in the gas, whose measured activation energies are 0.03 to 0.22 eV, r²SCAN+rVV10 and HSE06-D3(BJ) gave no barrier, and CCSD(T) on r²SCAN+rVV10's paths was 67% too low, so all missed our mark. The highest step of one atom's removal didn't predict the measured activation energies of eight whole etches of Si and SiO₂, and missed our mark. Three of those, all by halogens or their atoms, had a stage for which no path to a stable product was found, and the other five were off by 0.8 eV on average (about 80%).", "In a random 44 steps with a whole barrier, a harder search from another seed moved that by a mean 0.04 eV (3%), and lowered no highest saddle by over 0.05 eV, but in two it found only a barrier 0.3 or 0.5 eV (5 or 48%) higher. Of eight with a partial or stray path, it lowered one by 1.05 eV (75% of those barriers' mean). Of 11 with no barrier, it gave a saddle in one. ", "Energies are electronic ones, extrapolated to no smearing, with no zero-point, thermal or entropy terms and no spin–orbit coupling. They hold for this slab and coverage, and the slab's size wasn't varied for this case.", "A radical's barrier depends on the side from which it comes, and even a harder search can miss the best side. "], "doubts": ["Semilocal DFT spreads an unpaired electron too widely, which usually lowers a radical's barriers, and can remove them."], "reacting_bonds": {"mechanism_searched": "The radical binds to the reacting Si atom, and the bond parts. An attack on the bond's other atom is another step.", "site_and_mechanism": "directly", "bonds_to_form": ["Si81–H114"], "bonds_to_break": ["Si81–N85"]}, "outcome": "One saddle was found on the path. The path's end is barely a minimum, and would hardly last.", "values": [{"quantity": "barrier", "definition": "The energy of the saddle less that of the path's start. That minimum lies above the reactants apart in ωB97M-V, so there the rise from the gas is larger.", "eV": {"r²SCAN+rVV10": 1.21, "CCSD(T) on a cluster": 1.34, "HSE06-D3(BJ)": 1.34, "rev-vdW-DF2": 1.18, "RPBE": 1.28, "ωB97M-V": 1.26}, "agreement": "The slab's 4 methods with dispersion span 0.16 eV, or 13% of r²SCAN+rVV10's value.", "zero_point_term_to_add_eV": {"r²SCAN+rVV10": 0.12}}, {"quantity": "saddle's energy from the gas", "definition": "The energy of the saddle less that of the reactants apart. It's negative where the saddle lies below the gas's level.", "eV": {"r²SCAN+rVV10": 1.12, "CCSD(T) on a cluster": 1.34, "HSE06-D3(BJ)": 1.3, "rev-vdW-DF2": 1.1, "RPBE": 1.36, "ωB97M-V": 1.29}, "agreement": "The slab's 4 methods with dispersion agree on the sign, and span 0.20 eV, or 18% of r²SCAN+rVV10's value. RPBE, without dispersion, has the same sign as r²SCAN+rVV10.", "zero_point_term_to_add_eV": {"r²SCAN+rVV10": 0.15}}, {"quantity": "reverse barrier", "definition": "The energy of the saddle less that of the path's end.", "eV": {"r²SCAN+rVV10": 0.02, "CCSD(T) on a cluster": 0.03, "HSE06-D3(BJ)": 0.02, "rev-vdW-DF2": 0.02, "RPBE": 0.01, "ωB97M-V": 0.02}, "agreement": "The slab's 4 methods with dispersion span 0.00 eV.", "zero_point_term_to_add_eV": {"r²SCAN+rVV10": -0.01}}, {"quantity": "largest rise", "definition": "Each method's own largest rise from one state to a later one, between the reactants and the products, among the states that it calculated. In r²SCAN+rVV10 it's from the path's start to the saddle.", "eV": {"r²SCAN+rVV10": 1.21, "CCSD(T) on a cluster": 1.34, "HSE06-D3(BJ)": 1.34, "rev-vdW-DF2": 1.18, "RPBE": 1.36, "ωB97M-V": 1.29}, "agreement": "The slab's 4 methods with dispersion span 0.16 eV, or 13% of r²SCAN+rVV10's value.", "zero_point_term_to_add_eV": {"r²SCAN+rVV10": 0.12}}, {"quantity": "adsorption energy", "definition": "The energy of the path's start less that of the reactants apart. It's negative where the gas binds, before it reacts. Only places near the reacting sites were searched.", "eV": {"r²SCAN+rVV10": -0.09, "CCSD(T) on a cluster": -0.01, "HSE06-D3(BJ)": -0.04, "rev-vdW-DF2": -0.08, "RPBE": 0.08, "ωB97M-V": 0.03}, "agreement": "The slab's 4 methods with dispersion lie on both sides of zero, and span 0.12 eV. RPBE, without dispersion, has the opposite sign to r²SCAN+rVV10.", "zero_point_term_to_add_eV": {"r²SCAN+rVV10": 0.03}}, {"quantity": "reaction energy", "definition": "The energy of the path's end less that of the reactants apart. It's negative where the step releases energy. The product is the minimum in which this path ends, and may not be the lowest.", "eV": {"r²SCAN+rVV10": 1.1, "CCSD(T) on a cluster": 1.31, "HSE06-D3(BJ)": 1.28, "rev-vdW-DF2": 1.08, "RPBE": 1.35, "ωB97M-V": 1.28}, "agreement": "The slab's 4 methods with dispersion agree on the sign, and span 0.20 eV, or 18% of r²SCAN+rVV10's value. RPBE, without dispersion, has the same sign as r²SCAN+rVV10.", "zero_point_term_to_add_eV": {"r²SCAN+rVV10": 0.16}}], "notes": ["A separate search over sites and conformers found no product of this equation alone that lies more than 0.05 eV below this path's.", "No rate is given, since the barrier or the vibrations that were calculated don't support one."], "states": {"about": "All of these are r²SCAN+rVV10's, unless a key names another method. An atom's number is its place in the cell, and a bonded neighbour is any atom within about 1.3 times the sum of the covalent radii, which at a saddle can be a mere contact. Energies count from the surface before the step, with any arriving gas far away. An imaginary wavenumber is from DFT's curvature along a direction that the optimiser's model gave, so its size is a lower limit. Stiff vibrations are the harmonic ones above 1300 cm⁻¹, of the atoms around the reacting bonds alone. Atoms' moments are Hirshfeld's. A slab's gap and edges are those of the whole thin slab at its k-points, surface states and underside included, so they aren't the material's own. The dipole is the whole cell's, and is positive where its positive end is on top.", "in_order": [{"state": "the surface before the step", "is": "a minimum", "lengths_Å": {"Si81–N85": 1.7}, "stiff_vibrations_per_cm": [3516, 3545], "bonded_neighbours_Å": {"Si81": "F113 1.59, O57 1.62, N78 1.70, N85 1.70", "N85": "H111 1.01, Si81 1.70, Si61 1.70"}, "bader_charges_e": {"Si81": 3.31, "N85": -2.0}, "gap_eV": {"r²SCAN+rVV10": 5.86, "HSE06-D3(BJ)": 6.77}, "band_edges_from_the_vacuum_eV": {"r²SCAN+rVV10": {"highest_filled": -7.32, "lowest_empty": -1.46}, "HSE06-D3(BJ)": {"highest_filled": -8.08, "lowest_empty": -1.31}}, "dipole_e_Å": 0.06, "angles_deg": {"Si81–N85–Si61": 132}}, {"state": "the arriving gas", "is": "an atom of H", "bonded_neighbours_Å": {"H114": "none"}, "bader_charges_e": {"H114": 0.0}, "moments_muB": {"molecule": 1.0, "H114": 1.0}}, {"state": "the path's start", "is": "a minimum", "energy_eV": -0.09, "lengths_Å": {"Si81–H114": 4.13, "Si81–N85": 1.7}, "stiff_vibrations_per_cm": [3509, 3513], "bonded_neighbours_Å": {"Si81": "F113 1.59, O57 1.62, N85 1.70, N78 1.70", "N85": "H111 1.02, Si81 1.70, Si61 1.70", "H114": "none"}, "bader_charges_e": {"Si81": 3.31, "N85": -2.01, "H114": 0.01}, "moments_muB": {"cell": 1.0, "H114": 0.86}, "gap_eV": {"r²SCAN+rVV10": 4.24, "HSE06-D3(BJ)": 6.19}, "dipole_e_Å": 0.05}, {"state": "the saddle", "is": "a saddle", "energy_eV": 1.12, "lengths_Å": {"Si81–H114": 1.47, "Si81–N85": 2.55}, "angles_deg": {"N85–Si81–H114": 62}, "imaginary_wavenumber_per_cm": 81, "stiff_vibrations_per_cm": [2238, 3472, 3509], "bonded_neighbours_Å": {"Si81": "H114 1.47, F113 1.61, O57 1.63, N78 1.71", "N85": "H111 1.02, Si61 1.73", "H114": "Si81 1.47"}, "bader_charges_e": {"Si81": 3.2, "N85": -1.23, "H114": -0.67}, "moments_muB": {"cell": 1.0, "N85": 0.75}, "gap_eV": {"r²SCAN+rVV10": 2.1, "HSE06-D3(BJ)": 3.29}, "dipole_e_Å": 0.11}, {"state": "the path's end", "is": "a minimum", "energy_eV": 1.1, "lengths_Å": {"Si81–H114": 1.47, "Si81–N85": 2.84}, "stiff_vibrations_per_cm": [2267, 3452, 3472], "bonded_neighbours_Å": {"Si81": "H114 1.47, F113 1.60, O57 1.62, N78 1.70", "N85": "H111 1.02, Si61 1.73", "H114": "Si81 1.47"}, "bader_charges_e": {"Si81": 3.2, "N85": -1.23, "H114": -0.67}, "moments_muB": {"cell": 1.0, "N85": 0.75}, "gap_eV": {"r²SCAN+rVV10": 2.49, "HSE06-D3(BJ)": 3.68}, "dipole_e_Å": 0.11}]}, "structures": {"about": "Positions in Å of the reacting groups and the atoms that hold them, with the vacuum along +z. The minima and saddles are r²SCAN+rVV10's. The slab is periodic in its plane, so two bonded atoms may be printed a cell apart.", "the path's start": "O57 5.21 11.09 11.66; Si61 7.47 14.06 11.85; N78 3.79 13.23 12.48; Si81 5.13 12.25 12.80; N85 6.53 13.19 12.98; H111 7.05 12.98 13.81; F113 4.94 11.50 14.20; H114 8.85 11.93 14.57", "the saddle": "O57 5.30 11.18 11.68; Si61 7.53 14.22 11.79; N78 3.65 13.16 12.60; Si81 4.69 11.87 13.02; N85 6.37 13.80 13.01; H111 6.72 13.94 13.96; F113 3.70 10.77 13.65; H114 5.66 11.97 14.13", "the path's end": "O57 5.13 10.96 11.66; Si61 7.53 14.28 11.80; N78 3.69 13.08 12.57; Si81 4.67 11.75 13.00; N85 6.39 14.01 13.07; H111 6.83 14.00 13.99; F113 3.77 10.75 13.87; H114 5.81 12.03 13.88"}, "run_times": ["relaxations with the learned potential PET-MAD and D3(BJ) (113 atoms): 68 s on 8 vCPUs (AMD EPYC).", "r²SCAN+rVV10 relaxation, with the learned potential PET-MAD choosing the steps, 6 runs (113 to 114 atoms): 52 to 450 s each on 16 vCPUs (AMD EPYC, Intel Xeon).", "r²SCAN+rVV10 single point, with a search for lower electronic states, 9 runs (113 to 114 atoms): 67 to 209 s each on 16 vCPUs (AMD EPYC, Intel Xeon).", "search for the step's paths with the learned potential PET-MAD and D3(BJ) (114 atoms): 4,407 s on 16 vCPUs (Intel Xeon).", "starts for a second search with the learned potential PET-MAD and D3(BJ) (114 atoms): 327 s on 8 vCPUs (Intel Xeon).", "searches for saddles and their ends with a learned potential, and not DFT (114 atoms): 38 s on one shared H100.", "single points on a second search's paths with the learned potential PET-MAD and D3(BJ) (114 atoms): 84 s on 4 vCPUs (Intel Xeon).", "r²SCAN+rVV10 relaxation of a molecule in the DFT code, with the learned potential PET-MAD choosing the steps (1 atoms): 28 s on 8 vCPUs (AMD EPYC).", "r²SCAN+rVV10 single point of a molecule in the DFT code, with a search for lower electronic states (1 atoms): 33 s on 8 vCPUs (AMD EPYC).", "r²SCAN+rVV10 search for saddles and their ends in the DFT code, with the learned potential PET-MAD choosing the steps (114 atoms): 2,366 s on 16 vCPUs (AMD EPYC).", "search for the lowest product with the learned potential PET-MAD and D3(BJ) (114 atoms): 245 s on 16 vCPUs (Intel Xeon).", "first guesses at the step's saddles with the learned potential PET-MAD and D3(BJ) (114 atoms): 236 s on 16 vCPUs (Intel Xeon).", "relaxations with a learned potential, and not DFT (114 atoms): 64 s on one shared H100.", "checks of the proposed structures with the learned potential PET-MAD and D3(BJ) (114 atoms): 23 s on 8 vCPUs (AMD EPYC).", "rev-vdW-DF2 single point of a molecule in the DFT code, with a search for lower electronic states (1 atoms): 14 s on 8 vCPUs (AMD EPYC).", "RPBE single point of a molecule in the DFT code, with a search for lower electronic states (1 atoms): 9 s on 8 vCPUs (AMD EPYC).", "HSE06-D3(BJ) single point of a molecule in the DFT code, with a search for lower electronic states (1 atoms): 10 s on 8 vCPUs (AMD EPYC).", "ωB97M-V single point of a molecule in the DFT code, with a search for lower electronic states (1 atoms): 30 s on 8 vCPUs (AMD EPYC).", "rev-vdW-DF2 single point, with a search for lower electronic states (113 atoms): 52 s on 16 vCPUs (Intel Xeon).", "RPBE single point, with a search for lower electronic states (113 atoms): 19 s on 16 vCPUs (AMD EPYC).", "HSE06-D3(BJ) single point, with a search for lower electronic states (113 atoms): 147 s on 16 vCPUs (AMD EPYC).", "ωB97M-V single point, with a search for lower electronic states (113 atoms): 455 s on 16 vCPUs (AMD EPYC).", "rev-vdW-DF2 single points on 3 structures in the DFT code, with a search for lower electronic states (114 atoms): 162 s on 16 vCPUs (AMD EPYC).", "RPBE single points on 3 structures in the DFT code, with a search for lower electronic states (114 atoms): 226 s on 16 vCPUs (AMD EPYC 9755).", "HSE06-D3(BJ) single points on 3 structures in the DFT code, with a search for lower electronic states (114 atoms): 1,282 s on 16 vCPUs (Intel Xeon).", "ωB97M-V single points on 3 structures in the DFT code, with a search for lower electronic states (114 atoms): 4,831 s on 16 vCPUs (Intel Xeon).", "r²SCAN+rVV10 force constants by finite differences in the DFT code, 4 runs (113 to 114 atoms): 388 to 2,050 s each on 16 vCPUs (AMD EPYC, AMD EPYC 9755, Intel Xeon).", "r²SCAN+rVV10 force constants by finite differences in the DFT code (1 atoms): 32 s on 8 vCPUs (AMD EPYC).", "search for open lines to the bond with the learned potential PET-MAD and D3(BJ) (114 atoms): 287 s on 16 vCPUs (Intel Xeon).", "r²SCAN+rVV10 search for a direct attack in the DFT code, with the learned potential PET-MAD choosing the steps, 3 runs (114 atoms): 570 to 4,303 s each on 16 vCPUs (AMD EPYC, Intel Xeon).", "search for an intact product with the learned potential PET-MAD and D3(BJ) (114 atoms): 828 s on 16 vCPUs (AMD EPYC).", "single points of a molecule or a capped cluster in HSE06-D3(BJ), ωB97M-V, r²SCAN+rVV10, in a triple-zeta basis, in the DFT code, 5 runs (1 to 14 atoms): 4 to 65 s each on 8 vCPUs (AMD EPYC, Intel Xeon).", "CCSD(T) of a molecule or a capped cluster in a triple-zeta basis, with MP2 in a quadruple-zeta one, in the DFT code, 4 runs (13 to 14 atoms): 30 to 242 s each on 16 vCPUs (AMD EPYC, Intel Xeon).", "CCSD(T) of a molecule or a capped cluster in a triple-zeta basis, with MP2 in a quadruple-zeta one, in the DFT code (1 atoms): 3 s on 8 vCPUs (AMD EPYC)."]}